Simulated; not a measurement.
{"formula": "Ag2NiPdO4", "space_group": "P2/m", "property": "plasma frequency and Fermi velocity", "method": {"name": "r²SCAN+U (U = 2.4 eV on Ni)", "program": "The DFT code and BoltzTraP2 26.3.1", "known_error": "In our tests on 28 metals, its plasma frequencies missed the measured ones by 13% in the median and were mostly too high, most of all in the magnets Fe and FeSn, at 1.7 and 2.6 times the measured."}, "notes": ["BoltzTraP2 interpolated the bands from 2448 irreducible k-points. The sums over the Fermi surface are at 300 K, without spin–orbit coupling. The plasma frequency is Drude's, unscreened. All electrons are taken to have one mean free path λ, which isn't calculated. Correlations that make electrons heavier are left out.", "These figures depend on the U, and this method can leave a real Mott insulator metallic.", "These are the figures of the magnetic order that is given, and can change much with that order.", "The remaining notes are on the crystal's structure and ground state.", "r²SCAN+U can choose the wrong magnetic order, or give one to a crystal that really has none."], "caution": "Some of these results are doubtful; see the notes after them.", "structure": {"cell": {"a": 5.28, "b": 3.045, "c": 6.454, "beta": 106.17}, "sites": [["Ag", "1a", 0, 0, 0], ["Ag", "1e", 0.5, 0.5, 0], ["Ni", "1f", 0, 0.5, 0.5], ["Pd", "1g", 0.5, 0, 0.5], ["O", "2m", 0.1158, 0, 0.3347], ["O", "2n", 0.3975, 0.5, 0.664]], "relaxed_in": "r²SCAN+U (U = 2.4 eV on Ni)", "starting_structure": "a calculated one, made by putting other elements into a structure from the Materials Project or the Crystallography Open Database and relaxing it with the learned potential PET-OMat"}, "values": {"plasma_frequency_eV": 0.3, "rms_fermi_velocity_1e5_m_per_s": 1.6, "resistivity_times_mean_free_path_1e-16_ohm_m2": 982, "lowest_plasma_frequency_eV": 0.25, "highest_plasma_frequency_eV": 0.34, "resistivity_times_mean_free_path_along_best_axis_1e-16_ohm_m2": 784, "resistivity_times_mean_free_path_along_worst_axis_1e-16_ohm_m2": null}, "ground_state": {"method": "r²SCAN+U", "program": "dft", "energy_above_hull_meV_per_atom": 0, "magnetic_order": "antiferromagnetic"}, "notes_on_the_results": {"notes": ["The plasma frequency is 0.34 eV along b, 0.30 at 5° from [10−1] and 0.25 at 7° from [101], with a root mean square of 0.30. On their own k-mesh, these sums have 0.017 states per eV and atom at the Fermi level.", "The resistivity times λ is 784 × 10⁻¹⁶ Ω m² along b, 987 along [10−1] and 1300 at 11° from [101], with a harmonic mean of 982. A product of over 999 isn't given as a value, since it is only rough, and the k-mesh's noise can make it far too low.", "In this method it has few carriers, whose number rests on a slight overlap of the bands, so these figures are only rough.", "The remaining notes are on the crystal's structure and ground state.", "The crystal comes out as a metal with its U, which suits insulators: a U favours moments, and an order of charges or orbitals that would open a gap can be missed."]}, "run_times": {"this_property": ["r²SCAN+U single point with band energies, 13 runs (16 atoms, 440 k-points, spin-polarised): from 36 s (bands at 113 k-points) to 67 s (bands at 408 k-points) on 16 vCPUs (AMD EPYC), summing to 12 min.", "BoltzTraP2, band interpolation and Boltzmann transport, 4 runs (16 atoms, 6 bands): from 2 s (113 irreducible k-points) to 26 s (2,448 irreducible k-points) on 4 vCPUs (Intel Xeon), summing to 34 s.", "Together these used 3.2 vCPU-hours."]}}